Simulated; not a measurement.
{"formula": "Mn6VO12", "space_group": "R-3", "property": "Bader charges", "method": {"name": "r²SCAN+U (U = 1.7 eV on Mn and 1 eV on V), with Bader's analysis of the density", "program": "our DFT code", "known_error": "In our tests on over 100 crystals, our DFT code's and VASP's mean charges of an element differed by 0.01 e in the median, and by about 0.3 e at most, in perchlorates, where our DFT code's match a calculation with all the electrons."}, "notes": ["A Bader charge is not an oxidation state: in a salt it's usually smaller, and in an alloy it also counts how the atoms share the space.", "Our own script averages the atoms' charges, and gives any maximum of the density on a bond between two like atoms of a non-metal or metalloid to those atoms.", "Electrons between the atoms, as in an electride, count as an atom's unless the density has a maximum there.", "The remaining notes are on the crystal's structure and ground state.", "r²SCAN+U can choose the wrong magnetic order, or give one to a crystal that really has none."], "caution": "The crystal's structure or ground state is in some doubt; see the notes after the results.", "structure": {"cell": {"a": 8.865, "c": 8.287}, "sites": [["Mn", "18f", 0.0358, 0.2554, 0.6503], ["V", "3a", 0, 0, 0], ["O", "18f", 0.0094, 0.1806, 0.8762], ["O", "18f", 0.0118, 0.2139, 0.3897]], "relaxed_in": "r²SCAN+U (U = 1.7 eV on Mn and 1 eV on V)", "starting_structure": "a calculated one from the Alexandria database"}, "values": {"mean_charges_e": {"Mn": 1.88, "V": 2.4, "O": -1.14}, "mean_basin_volumes_Å3": {"Mn": 7.9, "V": 6.1, "O": 11.2}}, "ground_state": {"method": "r²SCAN+U", "program": "our DFT code", "energy_above_hull_meV_per_atom": 92, "magnetic_order": "ferromagnetic", "kind_of_order_is_decided_in_this_method": false}, "notes_on_the_results": {"notes": ["The remaining notes are on the crystal's structure and ground state.", "The search of magnetic orders also led to another form, with space group P-1 and 9.98 Å³ per atom, which is 7 meV per atom lower, and which the energy above the hull doesn't count.", "The V ions lie on a symmetry axis and, by a rough count from the net moment, may have their d level partly filled, and no run started from a Jahn–Teller distortion that alternates from ion to ion. So r²SCAN+U could have missed a gap that needs such a distortion, or an order of the orbitals or charges.", "The crystal comes out as a metal with its U, which suits insulators: a U favours moments, and an order of charges or orbitals that would open a gap can be missed."]}, "run_times": {"this_property": ["Our DFT code, r²SCAN+U single point with Bader charges (19 atoms, 540 k-points, spin-polarised): 55 s on 16 vCPUs (AMD EPYC)."]}}